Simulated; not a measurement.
{"formula": "Ba6SbS2Cl3", "space_group": "C2/m", "property": "Bader charges", "method": {"name": "r²SCAN+rVV10, with Bader's analysis of the density", "program": "our DFT code", "known_error": "In our tests on over 100 crystals, our DFT code's and VASP's mean charges of an element differed by 0.01 e in the median, and by about 0.3 e at most, in perchlorates, where our DFT code's match a calculation with all the electrons."}, "notes": ["A Bader charge is not an oxidation state: in a salt it's usually smaller, and in an alloy it also counts how the atoms share the space.", "Our own script averages the atoms' charges, and gives any maximum of the density on a bond between two like atoms of a non-metal or metalloid to those atoms.", "Electrons between the atoms, as in an electride, count as an atom's unless the density has a maximum there.", "The values leave out spin–orbit coupling."], "structure": {"cell": {"a": 7.998, "b": 13.857, "c": 7.838, "beta": 109.93}, "sites": [["Ba", "4i", 0.2682, 0, 0.7589], ["Ba", "8j", 0.245, 0.3256, 0.7595], ["Sb", "2a", 0, 0, 0], ["S", "4g", 0, 0.3332, 0], ["Cl", "2d", 0, 0.5, 0.5], ["Cl", "4h", 0, 0.1612, 0.5]], "relaxed_in": "r²SCAN+rVV10", "starting_structure": "a calculated one from the Alexandria database"}, "values": {"mean_charges_e": {"Ba": 1.3, "Sb": -1.89, "S": -1.55, "Cl": -0.94}, "mean_basin_volumes_Å3": {"Ba": 29.9, "Sb": 53.4, "S": 36.7, "Cl": 33.9}}, "ground_state": {"method": "r²SCAN+rVV10", "program": "our DFT code", "energy_above_hull_meV_per_atom": 38, "magnetic_order": "none"}, "run_times": {"this_property": ["Our DFT code, r²SCAN+rVV10 single point with Bader charges (12 atoms, 240 k-points): 33 s on 16 vCPUs (Intel Xeon)."]}}